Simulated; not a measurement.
{"formula": "FeNpI6", "space_group": "P-31m", "property": "Bader charges", "method": {"name": "r²SCAN+U+rVV10 (U = 2.5 eV on Fe), with Bader's analysis of the density", "program": "our DFT code", "known_error": "In our tests on over 100 crystals, our DFT code's and VASP's mean charges of an element differed by 0.01 e in the median, and by about 0.3 e at most, in perchlorates, where our DFT code's match a calculation with all the electrons."}, "notes": ["A Bader charge is not an oxidation state: in a salt it's usually smaller, and in an alloy it also counts how the atoms share the space.", "Our own script averages the atoms' charges, and gives any maximum of the density on a bond between two like atoms of a non-metal or metalloid to those atoms.", "The values leave out spin–orbit coupling.", "The remaining notes are on the crystal's structure and ground state.", "A partly filled 5f shell has several states in r²SCAN, and a calculation can end in one that is up to 0.1 eV per atom above the lowest, with another gap and another ranking of the magnetic orders.", "The ground state's moments on neptunium are the spins alone, without the orbital moments that spin–orbit coupling brings. The real moments on neptunium, and their order, may be quite different, or they may vanish.", "r²SCAN puts the filled 5f levels of neptunium too high and the empty ones too low, so the real gap may be much wider than r²SCAN's, as it was by 1.5 to 2 eV in our tests of three dioxides.", "The ground state leaves out spin–orbit coupling, which may narrow its gap.", "r²SCAN+U+rVV10 can choose the wrong magnetic order, or give one to a crystal that really has none."], "caution": "The crystal's structure or ground state is in some doubt; see the notes after the results.", "values": {"mean_charges_e": {"Fe": 1.03, "Np": 1.88, "I": -0.48}, "mean_basin_volumes_Å3": {"Fe": 13.1, "Np": 21.1, "I": 46.9}}, "structure": {"cell": {"a": 7.249, "c": 6.972}, "sites": [["Fe", "1a", 0, 0, 0], ["Np", "1b", 0, 0, 0.5], ["I", "6k", 0.3249, 0, 0.2329]], "relaxed_in": "r²SCAN+U+rVV10 (U = 2.5 eV on Fe)", "starting_structure": "a calculated one from the Alexandria database"}, "ground_state": {"method": "r²SCAN+U+rVV10", "program": "our DFT code", "energy_above_hull_meV_per_atom": null, "magnetic_order": "ferrimagnetic"}, "notes_on_the_results": {"notes": ["The remaining notes are on the crystal's structure and ground state.", "Relaxing the crystal in its magnetic order failed or led to another order, so its structure is not its own minimum."]}, "run_times": {"this_property": ["Our DFT code, r²SCAN+U+rVV10 single point with Bader charges (32 atoms, 36 k-points, spin-polarised): 11 min on 16 vCPUs (Intel Xeon)."]}}